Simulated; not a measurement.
{"formula": "MnSnGeO5", "space_group": "C2/c", "property": "magnetocrystalline anisotropy and orbital moments", "method": {"name": "r²SCAN with spin–orbit coupling, in the projected form, by second variation", "program": "dft", "known_error": "On insulators with first-row d³ or high-spin d⁵ ions in our tests, it missed the measured anisotropy by up to 0.35 meV per magnetic atom. On eight of those in the DFT code, second variation missed by up to 0.13 meV, which was half of that crystal's measured value, and gave the wrong sign for one with a tiny anisotropy. r²SCAN has no unique form for spins that can tilt. On 60 random magnets with small cells, in the DFT code but with older PAW data and coarser k-meshes, the spin–orbit part in its multicollinear form, which we trust less, differed from the projected form's by a median of 21%, and had the other sign for 6. In the projected form, second variation came within 10% of self-consistent runs for 56 of the 58 of those that had both."}, "notes": ["The anisotropy is for 0 K, and includes the dipolar energy.", "An element's sites are numbered as they come in the structure.", "The remaining notes are on the crystal's structure and ground state.", "In our tests on oxides of divalent Mn or Ni, the gap in r²SCAN with a U was mostly too narrow, by up to 1.8 eV.", "r²SCAN+U can choose the wrong magnetic order, or give one to a crystal that really has none."], "structure": {"cell": {"a": 6.681, "b": 8.808, "c": 7.299, "beta": 113.77}, "sites": [["Mn", "4e", 0, 0.3312, 0.25], ["Sn", "4a", 0, 0, 0], ["Ge", "4e", 0, 0.6767, 0.25], ["O", "4e", 0, 0.0967, 0.25], ["O", "8f", 0.126, 0.2077, 0.6322], ["O", "8f", 0.1737, 0.4527, 0.9232]], "relaxed_in": "r²SCAN+U (U = 1.7 eV on Mn)", "starting_structure": "a calculated one from the Alexandria database"}, "values": {"anisotropy_constant_MJ_per_m3": 0.031, "anisotropy_energy_meV_per_magnetic_atom": 0.019, "easy_axis": "b", "hard_axis": "[103]", "direction_is_clear_of_the_known_error": false}, "ground_state": {"method": "r²SCAN+U", "program": "dft", "energy_above_hull_meV_per_atom": 44, "magnetic_order": "antiferromagnetic"}, "notes_on_the_results": {"notes": ["In the calculated order, spins are opposed in all of the Mn–Mn pairs at 4.09 Å and in all at 4.71 Å. The real crystal's pattern can be another.", "Spin–orbit coupling is added to the collinear state by second variation. In r²SCAN the spin moments within atomic spheres are Mn ±4.15, O1 ±0.03 μB. This calculation leaves out the U, so its moments and gap differ from the ground state's. Without spin–orbit coupling, and on a rough k-mesh, the gap is about 1.8 eV.", "The easiest direction comes out as b. Spins along [1 0 0.10] cost 0.0192 meV per magnetic atom more, and along [103], the hardest, 0.0791. The barrier between the first two is K = 0.0313 MJ/m³, to within about 0.0007 from the k-points and their smearing. K is less than semilocal functionals usually miss by in an insulator, so which direction is easier isn't settled.", "In meV per magnetic atom, the energy along [1 0 0.10] less that along b is made of +0.0088 from spin–orbit coupling in second variation and +0.0104 from the dipolar fields between the atoms (without a sample's shape). Half the change in each element's spin–orbit energy is Mn −0.0010, Sn +0.0113, Ge +0.0001, O −0.0008. That splits what two elements cause together equally between them, and would add up to the first part if second order were exact.", "Orbital moments projected on orthogonalised (Löwdin) atomic orbitals are all under 0.002 μB.", "The dipolar part is summed over the spin density of the run without spin–orbit coupling. It leaves out each atom's field on itself, taking an atom to be all the points that lie nearest to it. With touching spheres as the atoms, it would be −0.0024 meV per magnetic atom, in place of +0.0104.", "In its projected form, r²SCAN sees the spin density only along the direction that is being tested, so a tilt of the spins away from that direction has no exchange field.", "The finest k-mesh has 384 points, with a smearing of 0.05 eV. The directions are compared by their free energies at that smearing. The PAW data and the cutoff, of 594 eV, are the defaults of the DFT code."]}, "run_times": {"this_property": ["r²SCAN single point (16 atoms, 48 k-points, spin-polarised): 22 s on 4 vCPUs (Intel Xeon).", "NumPy and SciPy, dipolar sum over the spin density: 8 s on 4 vCPUs (Intel Xeon).", "r²SCAN single point with force-theorem magnetic anisotropy, continued from the converged state (16 atoms, 48 k-points, 384-point k-mesh for the non-self-consistent bands, spin-polarised): 2.5 min on 4 vCPUs (Intel Xeon).", "Together these used 12 vCPU-minutes."]}}